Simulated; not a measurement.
{"formula": "Sc5Au4In", "space_group": "P4/mmm", "property": "relaxed structure and formation energy", "method": {"name": "r²SCAN", "program": "our DFT code", "known_error": "On alloys and other crystals with few anions or none in our tests, it missed measured formation enthalpies by 0.05 eV per atom and volumes by 1.5% on average. Its competing phases and elements may have used any of our builds. Put on one zero, their energies agreed within 0.13 meV per atom in nine of ten, but about one magnetic run in fifty ended in another state."}, "notes": ["A learned potential took the relaxation's first steps, and DFT finished it. No distortion of lower symmetry was looked for, except any that an order of spins or orbitals brings, so the crystal may be unstable against one.", "The values with spin–orbit coupling rest on a further run, with no atom moved. All the others leave it out. In our tests on six compounds, our DFT code and VASP differed by 0.01 eV per atom on average in the coupling's effect on the formation energy.", "The hull is built from a list of measured and predicted phases of these elements, in the same method. Most of those were relaxed by a learned potential and then loosely by DFT, which in a few left the potential's cell as it was.", "In our tests the cohesive energies of 22 transition metals missed by 0.4 eV per atom on average, and a compound carries its elements' errors in proportion.", "The states at the Fermi level are averaged over about 0.1 eV.", "A label such as Sc1 counts that element's sites, in the structure's order.", "The formation energy is relative to hcp Sc (ferromagnetic in r²SCAN, unlike the real metal; the moments lower that metal by about 40 meV per Sc atom), fcc Au and tetragonal In.", "Our list of phases has no other structure of this formula, so none was compared."], "structure": {"cell": {"a": 3.379, "c": 17.515}, "sites": [["Sc", "1a", 0, 0, 0], ["Sc", "2g", 0, 0, 0.1938], ["Sc", "2g", 0, 0, 0.3867], ["Au", "2h", 0.5, 0.5, 0.0961], ["Au", "2h", 0.5, 0.5, 0.2922], ["In", "1d", 0.5, 0.5, 0.5]], "relaxed_in": "r²SCAN", "before_relaxation": {"source": "a calculated one from the Alexandria database", "space_group": "P4/mmm", "cell": {"a": 3.401, "c": 17.555}, "sites": [["Sc", "1a", 0, 0, 0], ["Sc", "2g", 0, 0, 0.1942], ["Sc", "2g", 0, 0, 0.3871], ["Au", "2h", 0.5, 0.5, 0.0965], ["Au", "2h", 0.5, 0.5, 0.2921], ["In", "1d", 0.5, 0.5, 0.5]]}}, "values": {"formation_energy_eV_per_atom": -0.791, "energy_above_hull_meV_per_atom": 13, "cohesive_energy_eV_per_atom": 4.41, "band_gap_eV": 0.0, "states_at_fermi_level_per_eV_per_atom": 0.63, "unenhanced_sommerfeld_coefficient_mJ_per_K2_per_mol_of_atoms": 1.49, "density_g_per_cm3": 9.36, "volume_Å3_per_atom": 20.0, "magnetic_order": "none", "formation_energy_with_spin_orbit_eV_per_atom": -0.817, "band_gap_with_spin_orbit_eV": 0.0, "states_at_fermi_level_with_spin_orbit_per_eV_per_atom": 0.65, "dimensions_of_bonding": 3, "is_polar": false, "nearest_neighbours_Å": {"Sc–Au": 2.91, "Sc–In": 3.11}, "neighbours": {"Sc1": "8 Au at 2.92 Å and 6 Sc (4 at 3.38 and 2 at 3.39 Å)", "Sc2": "8 Au (4 at 2.94 and 4 at 2.95 Å) and 6 Sc (5 at 3.38 and 1 at 3.39 Å)", "Sc3": "4 Au at 2.91 Å, 4 In at 3.11 Å and 5 Sc at 3.38 Å", "Au1": "8 Sc (4 at 2.92 and 4 at 2.94 Å) and 6 Au (1 at 3.37, 4 at 3.38 and 1 at 3.44 Å)", "Au2": "8 Sc (4 at 2.91 and 4 at 2.95 Å) and 5 Au (4 at 3.38 and 1 at 3.44 Å)", "In": "8 Sc at 3.11 Å and 4 In at 3.38 Å"}, "shortest_distances_of_other_pairs_Å": {"Au–In": 3.64}, "lowest_mixture_of_other_formulas": [{"formula": "ScAu", "space_group": "Cmcm", "share_of_atoms": 0.65, "formation_energy_eV_per_atom": -0.86, "structure_is_by_analogy": true}, {"formula": "Sc5Au2In4", "space_group": "Pbam", "share_of_atoms": 0.275, "formation_energy_eV_per_atom": -0.695, "structure_is_by_analogy": true}, {"formula": "Sc2Au", "space_group": "Pnma", "share_of_atoms": 0.075, "formation_energy_eV_per_atom": -0.715, "structure_is_from": "the Materials Project"}], "energy_above_that_mixture_meV_per_atom": 13}, "notes_on_the_results": {"notes": ["The ScAu in the mixture lies 5 meV per atom below a measured form, which is in space group Pm-3m (COD 1510291).", "The relaxed crystal is itself among the listed phases, one from Alexandria.", "No lower state came from starting with parallel or opposed spins."]}, "run_times": {"relaxation_and_ground_state": ["The learned potential PET-MAD, first guess at the structure, which DFT may not use (10 atoms): 12 s on 4 vCPUs (AMD EPYC).", "Our DFT code, r²SCAN single point, 12 runs: from 9 s (10 atoms, 162 k-points, light settings) to 34 s (10 atoms, 162 k-points, spin-polarised, light settings) on 4 vCPUs (AMD EPYC), summing to 3.7 min.", "Our DFT code, r²SCAN single point (20 atoms, 98 k-points, spin-polarised, light settings): 9 s on 16 vCPUs (AMD EPYC).", "Our DFT code, r²SCAN relaxation, 2 runs (10 atoms): 11 s (484 k-points, 4 steps) and 12 s (256 k-points, 5 steps) on 16 vCPUs (AMD EPYC).", "Our DFT code, r²SCAN single point with band energies (10 atoms, 256 k-points, bands at 126 k-points): 7 s on 16 vCPUs (AMD EPYC).", "Our DFT code, r²SCAN single point with density of states (10 atoms, 98 k-points, 784-point k-mesh for the density of states): 21 s on 4 vCPUs (AMD EPYC).", "Our DFT code, r²SCAN+SOC single point with density of states (10 atoms, 98 k-points, 784-point k-mesh for the density of states): 18 s on 16 vCPUs (AMD EPYC).", "Together these used 32 vCPU-minutes."]}}